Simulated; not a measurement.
{"formula": "AlSiCN", "space_group": "P3m1", "property": "lattice thermal conductivity", "of": {"temperature_K": 600}, "method": {"name": "the phonons' Boltzmann equation with three-phonon, four-phonon and isotope scattering, and wave-like tunnelling between branches, on forces from r²SCAN", "program": "The DFT code, phono3py 4.13 and FourPhonon 1.3, with our own scripts for the force constants", "known_error": "In our test of r²SCAN near 300 K on 44 crystals that are bonded in three dimensions, it lay typically 13% above single crystals' measured values and 50% above polycrystals', and one in ten was off by a factor of 2."}, "notes": ["The crystal is taken as perfectly ordered, and any mixing of its elements on one kind of site, as in a solid solution, would usually lower the conductivity, and greatly if their masses differ widely.", "The conductivity is a mean over directions, for the perfect lattice as it is at 0 K, whether or not that survives to this temperature.", "The force constants were fitted to the forces in 150 randomly displaced supercells, with Born charges found by perturbation theory with r²SCAN.", "The strongest bonds set the cubic forces' share, which says little of a loosely held atom.", "The carriers' medians are weighted by the heat that each mode carries, and that of the free path needn't be the product of the other two. These medians follow whichever modes still carry the heat, so more scattering can raise them.", "Branches are counted from the lowest at each wavevector.", "The phonons' mesh has 3,971 wavevectors, and a listed mode's share of the heat is that of all its equivalent wavevectors together. The modes nearest Γ also stand for the longer waves that the mesh misses, so their shares, and those of the lowest frequencies, depend on the mesh.", "The grains' walls are taken to scatter every phonon. The values by axis within one grain have the bulk crystal's tunnelling.", "Wavevectors q are in the reciprocal axes of the conventional cell.", "The remaining notes are on the crystal's structure and ground state.", "The gap in r²SCAN is typically 20 to 30% too narrow, by our tests."], "values": {"conductivity_W_per_m_K": 110, "conductivity_by_axis_W_per_m_K": {"a": 120, "b": 120, "c": 84}, "isotopically_pure_conductivity_W_per_m_K": 110, "conductivity_in_100_nm_grains_W_per_m_K": 52, "conductivity_by_axis_within_one_100_nm_grain_W_per_m_K": {"a": 59, "b": 59, "c": 38}, "frequency_below_which_heat_is_carried_in_100_nm_grains_cm-1": {"50%": 273, "90%": 471}, "percent_of_heat_by_the_lowest_three_branches_in_100_nm_grains": 68, "lattice_thermal_diffusivity_mm2_per_s": 33, "isochoric_heat_capacity_MJ_per_m3_K": 3.38, "heat_carriers": {"median_free_path_nm": 120, "median_speed_km_per_s": 6.4, "median_lifetime_ps": 16, "percent_of_heat_capacity_that_carries_half_the_heat": 1.8}, "frequency_below_which_heat_is_carried_cm-1": {"50%": 179, "90%": 387}, "percent_of_heat_by_frequency_cm-1": {"0 to 50": 8, "50 to 100": 21, "100 to 150": 12, "150 to 200": 14, "200 to 250": 11, "250 to 300": 11, "300 to 350": 8, "350 to 400": 5, "400 to 450": 3, "450 to 500": 2, "over 500": 4}, "percent_of_heat_by_branch": {"1": 29, "2": 29, "3": 24, "4": 6, "5": 8, "6": 2, "7 to 12": 1}, "modes_that_carry_the_most_heat": [{"branch": 3, "at": "q = (1/19, 0, 0)", "equivalent_wavevectors": 6, "frequency_cm-1": 79, "speed_km_per_s": 12, "lifetime_ps": 120, "percent_of_heat": 4.3}, {"branch": 2, "at": "q = (1/19, 0, 0)", "equivalent_wavevectors": 6, "frequency_cm-1": 47, "speed_km_per_s": 7.1, "lifetime_ps": 290, "percent_of_heat": 3.9}, {"branch": 1, "at": "q = (1/19, 0, 0)", "equivalent_wavevectors": 6, "frequency_cm-1": 43, "speed_km_per_s": 6.6, "lifetime_ps": 200, "percent_of_heat": 2.3}, {"branch": 3, "at": "q = (0, 1/19, 1/11)", "equivalent_wavevectors": 6, "frequency_cm-1": 100, "speed_km_per_s": 11, "lifetime_ps": 64, "percent_of_heat": 1.8}, {"branch": 3, "at": "q = (1/19, 0, 1/11)", "equivalent_wavevectors": 6, "frequency_cm-1": 97, "speed_km_per_s": 11, "lifetime_ps": 68, "percent_of_heat": 1.8}, {"branch": 1, "at": "q = (0, 1/19, 1/11)", "equivalent_wavevectors": 6, "frequency_cm-1": 59, "speed_km_per_s": 6.6, "lifetime_ps": 170, "percent_of_heat": 1.6}, {"branch": 1, "at": "q = (1/19, 0, 1/11)", "equivalent_wavevectors": 6, "frequency_cm-1": 62, "speed_km_per_s": 6.9, "lifetime_ps": 140, "percent_of_heat": 1.5}, {"branch": 1, "at": "q = (1/19, 1/19, 1/11)", "equivalent_wavevectors": 12, "frequency_cm-1": 89, "speed_km_per_s": 6.9, "lifetime_ps": 70, "percent_of_heat": 1.2}], "heat_capacity_weighted_anharmonic_linewidth_percent_of_frequency": 0.48, "cubic_forces_at_classical_thermal_displacements_percent_of_harmonic": 16, "four_phonon_percent_of_heat_carrying_phonons_scattering": 4, "tunnelling_percent_of_conductivity": 0}, "structure": {"cell": {"a": 3.091, "c": 5.022}, "sites": [["Al", "1a", 0, 0, 0], ["Si", "1b", "1/3", "2/3", 0.4894], ["C", "1a", 0, 0, 0.6011], ["N", "1b", "1/3", "2/3", 0.1293]], "relaxed_in": "r²SCAN", "starting_structure": "a calculated one from the Materials Project"}, "ground_state": {"method": "r²SCAN", "program": "dft", "energy_above_hull_meV_per_atom": 38, "magnetic_order": "none"}, "notes_on_the_results": {"notes": ["The conductivity would be 5% higher without four-phonon scattering, and 5% lower in the relaxation-time approximation.", "Our own correction for the longest sound waves, which phono3py's mesh samples poorly, gives 10% of the conductivity.", "By the fitted force constants, the lowest optical mode at Γ is 258 cm⁻¹, moving the atoms mostly perpendicular to c, with 38% of its kinetic energy on Al, 36% on Si, 14% on C and 12% on N; and the lowest mode of the waves that double the cell, at A, is 160 cm⁻¹, moving the atoms mostly perpendicular to c, with 41% of its kinetic energy on Si, 28% on Al, 17% on N and 15% on C.", "A separate calculation of its harmonic spectrum, by frozen waves, found no imaginary mode at its own wavevectors."]}, "run_times": {"this_property": ["Drawing of randomly displaced supercells: 1 s on 4 vCPUs (AMD EPYC).", "r²SCAN single point, 154 runs: from 4 s (16 atoms, 18 k-points) to 12 s (32 atoms, 18 k-points) on 4 vCPUs (AMD EPYC), summing to 18 min.", "r²SCAN DFPT permittivity and Born charges with their ground state (4 atoms, 243 k-points, further k-points of its own for the field's response): 6 s on 4 vCPUs (AMD EPYC).", "phono3py and FourPhonon, phonon Boltzmann transport with three-phonon scattering and randomly sampled four-phonon processes, after a fit of force constants to given forces (4 atoms, 3,971 three-phonon q-points): 5.5 min on 16 vCPUs (AMD EPYC).", "Together these used 2.7 vCPU-hours."]}}